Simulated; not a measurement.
{"formula": "Cs3Re3S4I4", "space_group": "Fm-3m", "property": "Bader charges", "method": {"name": "r²SCAN+rVV10, with Bader's analysis of the density", "program": "our DFT code", "known_error": "In our tests on over 100 crystals, our DFT code's and VASP's mean charges of an element differed by 0.01 e in the median, and by about 0.3 e at most, in perchlorates, where our DFT code's match a calculation with all the electrons."}, "notes": ["Sites are numbered by element in the order of the structure's list, and are given only where an element's atoms differ by 0.05 e or more.", "A Bader charge is not an oxidation state: in a salt it's usually smaller, and in an alloy it also counts how the atoms share the space.", "Our own script averages the atoms' charges, and gives any maximum of the density on a bond between two like atoms of a non-metal or metalloid to those atoms.", "The values leave out spin–orbit coupling.", "The remaining notes are on the crystal's structure and ground state.", "The gap in r²SCAN+rVV10 is typically 20 to 30% too narrow, by our tests.", "With spin–orbit coupling a gap in r²SCAN+rVV10 is usually too narrow, so it needn't be nearer the real one than the gap without."], "caution": "The crystal's structure or ground state is in some doubt; see the notes after the results.", "structure": {"cell": {"a": 15.795}, "sites": [["Cs", "24d", 0, 0.25, 0.25], ["Re", "24e", 0.1159, 0, 0], ["S", "32f", 0.1076, 0.1076, 0.1076], ["I", "8c", 0.25, 0.25, 0.25], ["I", "24e", 0.2928, 0, 0]], "relaxed_in": "r²SCAN+rVV10", "starting_structure": "a measured one from the Crystallography Open Database"}, "values": {"mean_charges_e": {"Cs": 0.84, "Re": 0.93, "S": -0.75, "I": -0.58}, "charges_of_unlike_sites_e": {"I1": -0.79, "I2": -0.52}, "mean_basin_volumes_Å3": {"Cs": 38.9, "Re": 13.6, "S": 25.3, "I": 55.2}}, "ground_state": {"method": "r²SCAN+rVV10", "program": "our DFT code", "energy_above_hull_meV_per_atom": 0, "magnetic_order": "none"}, "notes_on_the_results": {"notes": ["The basins leave out 3% of the cell, where the density is under 0.001 electrons per bohr³.", "The remaining notes are on the crystal's structure and ground state.", "The ground state's band edges weren't searched for again with spin–orbit coupling, so its gap with that may be too wide."]}, "run_times": {"this_property": ["Our DFT code, r²SCAN+rVV10 single point with Bader charges (28 atoms, 4×4×4 k-mesh): 33 s on 16 vCPUs (AMD EPYC)."]}}